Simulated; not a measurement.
{"property": "capture of carriers at a defect's level", "host": "zinc-blende ZnS", "formula": "ZnS", "space_group": "F-43m", "defect": "Sc on a site of Zn", "symbol": "Sc_Zn", "level": "(+1/0)", "series": ["Capture at the levels of Sc_Zn in zinc-blende ZnS", "Capture at the (+1/0) level of Sc_Zn in zinc-blende ZnS, alone and with a neighbouring defect", "Capture at the (+1/0) level of defects on a site of Zn in zinc-blende ZnS", "Capture at the (+1/0) level of Sc on a cation's site, in several hosts"], "method": "Every value is calculated by DFT, and not measured, in our plane-wave PAW DFT code. Each is under its method's name: the screened hybrid HSE06; DD-r²SCAN, which is r²SCAN with a share of 1/ε∞ = 0.184 of unscreened exact exchange; the middle-range hybrid HISS; or plain r²SCAN, whose gap is too narrow. The cell has 216 sites, on r²SCAN's lattice, with one mean-value k-point and smooth cutoffs centred on 300 eV (HSE06 and HISS) and 360 eV (DD-r²SCAN and r²SCAN). Each charge's start came from a search of many sites, shapes and spins in r²SCAN and HSE06. HSE06 relaxed those starts. To find two states that a downhill path joins, one charge's structure is then given the other charge and relaxed. Each method relaxed both states at those spins, and followed each along the line through the minima, with closed shells kept unpolarised. Lower electronic states were searched for at both minima's structures, and not at the other points. The points take a looser SCF tolerance than the default, which moved a test's energy by under 0.2 meV. Where the carrier leaves its orbital on the defect, the difference of the two curves is extended as a straight line. Levels have Kumagai and Oba's correction (Phys. Rev. B 89, 195205), and count from that method's own band edges. The ions beyond the cell are added, as a second vibration that a point charge displaces, to the relaxation energies, Huang–Rhys factors, light, barriers and cross-sections. Cross-sections follow Alkauskas, Yan and Van de Walle (Phys. Rev. B 90, 075202), on each method's anharmonic curves. All take HSE06's electron–phonon coupling with the bands within 26 meV of the edge, uncorrected for the cell's charge, and a point charge's Sommerfeld factor at HSE06's harmonic mean mass. That analysis is by our own code. There is no spin–orbit coupling, dispersion term, vibrational entropy or narrowing of the gap by vibrations.", "lab_check": {"result": "This kind missed most of the marks that were set before it was compared with measurements. Only its levels passed. The figures are HSE06's, mostly for Si, Ge and GaN, and no gate oxide or silicon nitride was checked.", "levels": "Passed in HSE06 and DD-r²SCAN, and missed in the other two. 55 of 57 were found, and missed by 0.13 eV on average (10% of the gap), and by up to 0.67. DD-r²SCAN's missed by 0.13, HISS's by 0.18 and r²SCAN's by 0.28. Differences within a host missed by 0.14 eV, which is 90% of their mean size, though those over 0.2 eV had the right sign in 93% of pairs. The only three in oxides (Ga₂O₃ and ZnO) were all about 0.4 eV too shallow (34 to 71% of their depth). HSE06's gaps of GaN and AlN are 8% too narrow, and the other hybrids' 5 to 16% too wide. Oxides' gaps may be further off.", "relaxation_energies": "Missed. 20 were too large by 0.17 eV on average (53% of the measured mean), as an offset and not a factor, and the other hybrids' were larger still. In GaN about 0.07 eV of that comes from how the measured ones are defined. Changes within a host were good to 28%, and those over 0.1 eV had the right sign in 96% of pairs. Ten phonon energies were 37% too low, largely as they leave out the ions beyond the cell.", "light": "Missed. All 16 energies were too low, by 0.45 eV on average (17%; DD-r²SCAN's missed by 12% and HISS's by 11%) and by up to 1.3 in ZnO, though changes over 0.2 eV within a host all had the right sign. Ten widths in GaN were within 11% on average, but their order was unreliable.", "cross_sections": "Missed badly. 30 of 44 got a value. The 16 that release under three times their relaxation energy were off by a median factor of 10, and by up to 10⁵. The other 14 were off by a median factor of about 6,000, and by up to 10¹⁰ or more, nearly all too low, as were all 7 at attractive centres.", "barriers": "Missed. The cross-sections' own had a value for only 11, which missed by 0.02 eV on average, or as much as their size. Of the 16 classical barriers on the curves, 8 were under 0.1 eV, and the rest were 0.12 to 2.3 eV. So a high barrier or a small cross-section here doesn't show that the real capture is slow."}, "known_error": "A random sample, of 69 levels of 25 defects, was repeated in HSE06 in a cell about twice as large, at one k-point. In gaps over 2 eV the levels moved by 0.3% of the gap on average, the relaxation energies by 1.5% of their mean and the barriers by 5% of theirs. In narrower gaps those were 1.3%, 7% and 27%, the last mostly in a few cases. Cross-sections typically moved under twofold, but at worst by over 10⁵ (in Ge). By the later, fuller set of those repeats, about one in nine distances between the minima, and one in seven Huang–Rhys factors, moved by 10% or more. Searching 26 crossings in all coordinates changed their barriers by about 20% of their mean, and lowered 5 by over 0.1 eV. In a small cell, VASP's HSE06 repeated 172 sums of the two relaxation energies to 0.3% of their mean in the wider gaps, and to 0.5% in the narrower. In one more it ended in another electronic state, and was 55% higher. A barrier that rests on an extended curve is rough. Searching 47 defects again, with three times the random moves, found a state that was over 0.1 eV lower at 5 of their 154 stable charges (3%), all in oxides.", "definitions": "Q is the mass-weighted distance along the straight line from the higher charge's minimum (x = 0) to the lower's (x = 1). A charge's relaxation energy is its energy at the other's structure above its own minimum. Its phonon energy is from the cell's curvature along Q about that minimum, and its Huang–Rhys factor counts the phonons in its relaxation. A barrier on the curves is the least classical energy at which the two states meet, with the carrier at its band's edge. Tunnelling or a crossing off the line can make a real activation energy far lower, and a repulsive centre's field adds to it. Marcus's is (released − λ)²/4λ, for the mean relaxation energy λ, where the two are within twofold. A capture is inverted if it releases more than the final charge's relaxation energy. Light's energies are vertical ones, between the level and that band's edge. They're given where they lie in the gap and both charges keep the carrier on the defect, and don't show that it glows. A width is at half height, for a Gaussian. It takes one vibration along the line for all those in the cell, and so is narrower than they would give wherever soft and stiff ones both take part. A cross-section is for direct capture by many phonons alone, into one final structure, and is the coefficient over √(3kT/m), with the density-of-states mass. It leaves out capture through excited or hydrogen-like states, other vibrations, Auger capture and light, so a real one can be far larger. The carrier is taken to be in its band, though many oxides trap holes by themselves. A host's atom between the sites, with an empty site beside it, has sometimes just swung aside by about 1 Å, with its bonds whole. A small v is a vacancy.", "band_gap_eV": {"HSE06": 3.38, "DD-r²SCAN": 3.94, "HISS": 3.92, "r²SCAN": 2.71}, "level_above_valence_band_eV": {"HSE06": 3.03, "DD-r²SCAN": 3.25, "HISS": 3.18, "r²SCAN": 2.63}, "distance_between_the_minima_u½Å": {"HSE06": 1.61, "DD-r²SCAN": 1.64, "HISS": 1.68, "r²SCAN": 1.55}, "longest_move_of_an_atom_Å": {"HSE06": 0.08, "DD-r²SCAN": 0.08, "HISS": 0.09, "r²SCAN": 0.07}, "part_of_each_relaxation_energy_from_ions_beyond_the_cell_eV": 0.08, "states": [{"charge": 1, "net_spin_μB": 0, "structure_in_HSE06": "One Sc lies on a 4-fold site of Zn, with 4 S at 2.43 Å.", "relaxation_energy_eV": {"HSE06": 0.35, "DD-r²SCAN": 0.37, "HISS": 0.41, "r²SCAN": 0.29}, "phonon_energy_meV": {"HSE06": 29, "DD-r²SCAN": 30, "HISS": 32, "r²SCAN": 27}, "Huang_Rhys_factor": {"HSE06": 11.0, "DD-r²SCAN": 12.0, "HISS": 12.0, "r²SCAN": 9.7}}, {"charge": 0, "net_spin_μB": 1, "structure_in_HSE06": "One Sc lies on a 4-fold site of Zn, with 4 S at 2.50 Å.", "relaxation_energy_eV": {"HSE06": 0.34, "DD-r²SCAN": 0.36, "HISS": 0.4, "r²SCAN": 0.23}, "phonon_energy_meV": {"HSE06": 29, "DD-r²SCAN": 29, "HISS": 31, "r²SCAN": 26}, "Huang_Rhys_factor": {"HSE06": 11.0, "DD-r²SCAN": 11.0, "HISS": 12.0, "r²SCAN": 7.9}}], "electron_capture": {"reaction": "Sc_Zn(+1) + e⁻ → Sc_Zn(0)", "centre": "attractive", "energy_released_eV": {"HSE06": 0.34, "DD-r²SCAN": 0.68, "HISS": 0.74, "r²SCAN": 0.08}, "barrier_on_the_curves_eV": {"HSE06": 0.0, "DD-r²SCAN": 0.08, "HISS": 0.08, "r²SCAN": 0.03}, "Marcus's_barrier_eV": {"HSE06": 0.0, "DD-r²SCAN": 0.07, "HISS": 0.07, "r²SCAN": 0.03}, "emitted_light_eV": {"DD-r²SCAN": 0.33, "HISS": 0.34}, "its_width_at_0_K_eV": {"DD-r²SCAN": 0.25, "HISS": 0.27}, "absorbed_light_that_frees_the_carrier_eV": {"HSE06": 0.69, "DD-r²SCAN": 1.05, "HISS": 1.16, "r²SCAN": 0.37}, "doubts_on_the_cross_section": "The coupling along the line is very weak, as it is where symmetry forbids it, so other vibrations, or a band just past the edge, may carry the capture. An attractive centre often captures much faster through its hydrogen-like states.", "direct_multiphonon_cross_section_at_300_K_cm²": {"HSE06": 1.3e-19, "DD-r²SCAN": 2.1e-20, "HISS": 2.2e-20, "r²SCAN": 2.9e-20}, "its_range_among_the_hybrids_in_decades": 0.8, "in_HSE06": {"coupling_eV_per_u½Å": 0.0, "coupling_taken_at": "Sc_Zn(0)", "Sommerfeld_factor_at_300_K": 8.5, "coefficient_at_300_K_cm³_per_s": 3.4e-12, "cross_section_cm²": {"150 K": 3.1e-19, "450 K": 7.4e-20}, "its_activation_energy_near_300_K_eV": -0.04}}, "hole_capture": {"reaction": "Sc_Zn(0) + h⁺ → Sc_Zn(+1)", "centre": "neutral", "energy_released_eV": {"HSE06": 3.03, "DD-r²SCAN": 3.25, "HISS": 3.18, "r²SCAN": 2.63}, "barrier_on_the_curves_eV": {"HSE06": "over 2.5", "DD-r²SCAN": "over 2.5", "HISS": "over 2.5", "r²SCAN": "over 2.5"}, "Marcus's_barrier_eV": {"HSE06": "over 2.5", "DD-r²SCAN": "over 2.5", "HISS": "over 2.5", "r²SCAN": "over 2.5"}, "emitted_light_eV": {"HSE06": 2.69, "DD-r²SCAN": 2.89, "HISS": 2.77, "r²SCAN": 2.34}, "its_width_at_0_K_eV": {"HSE06": 0.25, "DD-r²SCAN": 0.26, "HISS": 0.28, "r²SCAN": 0.23}, "absorbed_light_that_frees_the_carrier_eV": {"HSE06": 3.37, "DD-r²SCAN": 3.61, "HISS": 3.58}, "doubts_on_the_cross_section": "In HSE06 the capture releases over three times its relaxation energy, where one vibration gives far too little, and other routes usually take over. The coupling along the line is very weak, as it is where symmetry forbids it, so other vibrations, or a band just past the edge, may carry the capture. The coupling is that of one of several orbitals of nearly the same energy, so the carrier's own may differ.", "direct_multiphonon_cross_section_at_300_K_cm²": {"HSE06": "under 1e-24", "DD-r²SCAN": "under 1e-24", "HISS": "under 1e-24", "r²SCAN": "under 1e-24"}, "in_HSE06": {"coupling_eV_per_u½Å": 0.0002, "coupling_taken_at": "Sc_Zn(+1)", "Sommerfeld_factor_at_300_K": 1.0}}, "agreement_between_methods": {"the_level_lies": {"in the gap's upper half": "HSE06, DD-r²SCAN, HISS and r²SCAN"}, "the_lower_barrier_on_the_curves_is": {"the electron's": "HSE06, DD-r²SCAN, HISS and r²SCAN"}, "the_electron's_capture_is": {"inverted": "HSE06, DD-r²SCAN and HISS", "not inverted": "r²SCAN"}, "the_hole's_capture_is": {"inverted": "HSE06, DD-r²SCAN, HISS and r²SCAN"}, "range_of_λ_among_the_hybrids_as_percent_of_its_mean": 18}, "atoms_in_HSE06": {"orbital_that_takes_the_carrier": "By Löwdin's projections at x = 0.5 and one k-point, which can make like atoms differ, it has 84% on Sc1 (mostly d), and 0% on the half of the atoms that is furthest from the defect.", "bonds_and_near_distances_that_change_most_Å_from_+1_to_0": ["S3–Sc1 2.430 → 2.501", "S1–Sc1 2.430 → 2.501", "S2–Sc1 2.430 → 2.501", "S4–Sc1 2.430 → 2.501", "Zn1–S3 2.381 → 2.322", "Zn2–S1 2.380 → 2.322"], "columns": "atom | place at x = 0, in Å from the defect's middle | move to x = 1, in Å | moments at x = 0 and 1, in μB | Bader charges likewise", "nearest_atoms": ["Sc1 | 0.00 0.00 0.00 | 0.00 0.00 0.00 | 0.00 0.74 | 1.90 1.54", "S1 | 1.40 1.40 1.40 | 0.03 0.03 0.06 | 0.00 0.03 | -1.10 -1.11", "S2 | -1.41 1.40 -1.40 | -0.03 0.03 -0.06 | 0.00 0.03 | -1.10 -1.11", "S3 | 1.40 -1.41 -1.40 | 0.03 -0.03 -0.06 | 0.00 0.03 | -1.10 -1.11", "S4 | -1.40 -1.40 1.40 | -0.03 -0.04 0.06 | 0.00 0.03 | -1.10 -1.11", "Zn1 | 2.75 0.03 -2.75 | -0.01 -0.03 0.00 | 0.00 0.01 | 0.98 0.97", "Zn2 | -0.03 2.75 2.75 | 0.03 -0.01 -0.01 | 0.00 0.01 | 0.98 0.97"]}, "curves_in_HSE06": {"columns": "x | Q in u½Å | the cell's energy in eV above its own minimum, of Sc_Zn(+1) | of Sc_Zn(0). Brackets mark a point that the curve leaves out, as one charge's electrons are changing their state there or before it, and a dash one that wasn't obtained.", "points": ["-3.06 | -4.91 | 2.609 | –", "-2.26 | -3.63 | 1.407 | –", "-1.49 | -2.40 | 0.604 | –", "-0.72 | -1.16 | 0.142 | (0.709)", "0.00 | 0.00 | 0.000 | 0.253", "0.25 | 0.40 | 0.016 | 0.143", "0.50 | 0.80 | 0.066 | 0.063", "0.75 | 1.20 | 0.148 | 0.016", "1.00 | 1.61 | 0.263 | 0.000", "1.74 | 2.79 | 0.794 | 0.141", "2.52 | 4.05 | 1.665 | 0.603", "3.31 | 5.32 | 2.868 | 1.404", "4.13 | 6.64 | 4.471 | 2.605"]}, "host_crystal": {"primitive_cell_Å": ["2.6951 -2.6951 0.0000", "-2.6951 0.0000 -2.6951", "2.6951 2.6951 0.0000"], "supercell_matrix": [[-3, 0, 3], [-3, 0, -3], [-3, -6, -3]], "nearest_image_Å": 16.2, "means_over_directions_in_r²SCAN": {"optical_permittivity": 5.43, "static_permittivity": 8.53, "mean_longitudinal_optical_phonon_meV": 42}, "masses_of_one_band_and_valley_in_HSE06": {"electron": {"density_of_states": 0.2, "harmonic_mean": 0.2}, "hole": {"density_of_states": 1.0, "harmonic_mean": 0.39}}}, "run_times": ["HSE06 relaxation and search for lower electronic states in our DFT code, 3 runs (216 atoms): 25 to 58 s each on one H100.", "HSE06 in our DFT code: both charges' relaxations, the points of both curves, and the searches for lower electronic states (216 atoms): 299 s on one H100.", "HSE06 relaxation of the perfect supercell, and band edges in the primitive cell, in our DFT code (216 atoms): 21 s on one H200.", "HSE06 electron–phonon couplings with the band edges in our DFT code (216 atoms): 201 s on one H100.", "DD-r²SCAN in our DFT code: both charges' relaxations, the points of both curves, and the searches for lower electronic states (216 atoms): 428 s on one H100.", "DD-r²SCAN relaxation of the perfect supercell, and band edges in the primitive cell, in our DFT code (216 atoms): 14 s on one H200.", "HISS in our DFT code: both charges' relaxations, the points of both curves, and the searches for lower electronic states (216 atoms): 365 s on one H100.", "HISS relaxation of the perfect supercell, and band edges in the primitive cell, in our DFT code (216 atoms): 30 s on one H200.", "r²SCAN in our DFT code: both charges' relaxations, the points of both curves, and the searches for lower electronic states (216 atoms): 2,563 s on 32 vCPUs (AMD EPYC 9755).", "r²SCAN relaxation of the perfect supercell, and band edges in the primitive cell, in our DFT code (216 atoms): 44 s on 32 vCPUs (Intel Xeon)."]}